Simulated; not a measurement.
{"series": "A molecule breaks one of a surface atom's bonds (the etchant: HI; the proton's relay: none; the surface: Ge(111), with one H on each top Ge atom; the site: 1; the atom's end groups at first: I; the kind of bond: one to the solid; the earlier steps' gas: HI)", "what_changes": "the number of earlier steps on that atom", "about": "These values are gathered from the members' own records, and the series may have further members that aren't given here. A pair of members is compared in the methods that have both. The methods disagree on it if two put it in opposite orders, each by more than any stated margin, and it's otherwise too close to tell if one is within that margin. Signs are counted likewise. A percentage is null where the mean size is within the margin. Agreement between methods doesn't show that they're right.", "quantities": [{"quantity": "the adsorption energy, in eV", "methods_and_checks": [{"for": ["0, (*Ge)₃GeI, bond to *Ge (a back bond)", "1, (*Ge)₂GeI₂, bond to *Ge (a back bond)"], "about": "Plane-wave PAW DFT on slabs in the DFT code, with no zero-point terms. A learned potential proposed the structures, r²SCAN+rVV10 converged them, and any other method is a single point on those. Where 17 saddles from the same search were set against experiments, mostly for small molecules on silicon and metals, r²SCAN+rVV10's energy from the gas was off by 0.38 eV on average (70% of their mean size), and too low in 16. Against seven measured activation energies of eliminations from silanes, halodisilanes and germanes in the gas, r²SCAN+rVV10 with zero-point terms was off by 0.18 eV on average (8%), and missed our mark on the changes between like reactions (0.28 eV off, or about 100% of their mean size). On those molecules ωB97M-V (7%) and CCSD(T) (5%) met our marks. The highest step of one atom's removal didn't predict the measured activation energies of eight whole etches of Si and SiO₂, and missed our mark. Three of those, all by halogens or their atoms, had a stage for which no path to a stable product was found, and the other five were off by 0.8 eV on average (about 80%). RPBE has no dispersion term, so can put a state that dispersion binds, as it does a large adsorbed molecule, far too high. The methods' agreement is therefore also counted without it."}, {"for": ["2, (*Ge)GeI₃, bond to *Ge (a back bond)"], "about": "Plane-wave PAW DFT on slabs in the DFT code, with no zero-point terms. A learned potential proposed the structures, r²SCAN+rVV10 converged them, and any other method is a single point on those. Where 17 saddles from the same search were set against experiments, mostly for small molecules on silicon and metals, r²SCAN+rVV10's energy from the gas was off by 0.38 eV on average (70% of their mean size), and too low in 16. Against seven measured activation energies of eliminations from silanes, halodisilanes and germanes in the gas, r²SCAN+rVV10 with zero-point terms was off by 0.18 eV on average (8%), and missed our mark on the changes between like reactions (0.28 eV off, or about 100% of their mean size). On those molecules ωB97M-V (7%) and CCSD(T) (5%) met our marks. The highest step of one atom's removal didn't predict the measured activation energies of eight whole etches of Si and SiO₂, and missed our mark. Three of those, all by halogens or their atoms, had a stage for which no path to a stable product was found, and the other five were off by 0.8 eV on average (about 80%). RPBE has no dispersion term, so can put a state that dispersion binds, as it does a large adsorbed molecule, far too high. The methods' agreement is therefore also counted without it. A value “on a cluster” is a hybrid's on the slab, corrected to the named method on a cluster that is cut from it, and so isn't independent of that hybrid's."}], "members": [{"member": "0, (*Ge)₃GeI, bond to *Ge (a back bond)", "note": "Its own record lists a doubt.", "r²SCAN+rVV10": -0.23, "HSE06-D3(BJ)": -0.34, "rev-vdW-DF2": -0.22, "RPBE": 0.05}, {"member": "1, (*Ge)₂GeI₂, bond to *Ge (a back bond)", "r²SCAN+rVV10": -0.27, "HSE06-D3(BJ)": -0.39, "rev-vdW-DF2": -0.27, "RPBE": 0.06}, {"member": "2, (*Ge)GeI₃, bond to *Ge (a back bond)", "note": "Its own record lists a doubt. Its path starts with one bond already parted, for which no saddle was located. Earlier steps left its group in a pit, and the value includes the relief of any strain there.", "r²SCAN+rVV10": -0.26, "HSE06-D3(BJ)": -0.4, "rev-vdW-DF2": -0.29, "RPBE": 0.08, "ωB97M-V on a cluster": -0.29}], "agreement": {"margin": 0.03, "all methods but RPBE and ωB97M-V on a cluster": {"on_each_member's_sign": {"agree": 3, "disagree": 0}, "on_each_pair's_order": {"agree": 1, "disagree": 0, "too_close_to_tell": 2}}, "all methods": {"on_each_member's_sign": {"agree": 0, "disagree": 3}, "on_each_pair's_order": {"agree": 0, "disagree": 0, "too_close_to_tell": 3}}, "HSE06-D3(BJ) against r²SCAN+rVV10": {"on_each_member's_sign": {"agree": 3, "disagree": 0}, "on_each_pair's_order": {"agree": 1, "disagree": 0, "too_close_to_tell": 2}, "mean_difference": -0.123, "mean_absolute_difference_as_percent_of_the_mean_size": 48.7, "mean_absolute_difference_in_changes_between_members_as_percent_of_their_mean_size": null}, "rev-vdW-DF2 against r²SCAN+rVV10": {"on_each_member's_sign": {"agree": 3, "disagree": 0}, "on_each_pair's_order": {"agree": 1, "disagree": 0, "too_close_to_tell": 2}, "mean_difference": -0.00667, "mean_absolute_difference_as_percent_of_the_mean_size": 5.3, "mean_absolute_difference_in_changes_between_members_as_percent_of_their_mean_size": null}, "RPBE against r²SCAN+rVV10": {"on_each_member's_sign": {"agree": 0, "disagree": 3}, "on_each_pair's_order": {"agree": 0, "disagree": 0, "too_close_to_tell": 3}, "mean_difference": 0.317, "mean_absolute_difference_as_percent_of_the_mean_size": 125.0, "mean_absolute_difference_in_changes_between_members_as_percent_of_their_mean_size": null}}}, {"quantity": "the reaction energy, in eV", "methods_and_checks": [{"for": ["0, (*Ge)₃GeI, bond to *Ge (a back bond)", "1, (*Ge)₂GeI₂, bond to *Ge (a back bond)"], "about": "Plane-wave PAW DFT on slabs in the DFT code, with no zero-point terms. A learned potential proposed the structures, r²SCAN+rVV10 converged them, and any other method is a single point on those. Where 17 saddles from the same search were set against experiments, mostly for small molecules on silicon and metals, r²SCAN+rVV10's energy from the gas was off by 0.38 eV on average (70% of their mean size), and too low in 16. Against seven measured activation energies of eliminations from silanes, halodisilanes and germanes in the gas, r²SCAN+rVV10 with zero-point terms was off by 0.18 eV on average (8%), and missed our mark on the changes between like reactions (0.28 eV off, or about 100% of their mean size). On those molecules ωB97M-V (7%) and CCSD(T) (5%) met our marks. The highest step of one atom's removal didn't predict the measured activation energies of eight whole etches of Si and SiO₂, and missed our mark. Three of those, all by halogens or their atoms, had a stage for which no path to a stable product was found, and the other five were off by 0.8 eV on average (about 80%). RPBE has no dispersion term, so can put a state that dispersion binds, as it does a large adsorbed molecule, far too high. The methods' agreement is therefore also counted without it."}, {"for": ["2, (*Ge)GeI₃, bond to *Ge (a back bond)"], "about": "Plane-wave PAW DFT on slabs in the DFT code, with no zero-point terms. A learned potential proposed the structures, r²SCAN+rVV10 converged them, and any other method is a single point on those. Where 17 saddles from the same search were set against experiments, mostly for small molecules on silicon and metals, r²SCAN+rVV10's energy from the gas was off by 0.38 eV on average (70% of their mean size), and too low in 16. Against seven measured activation energies of eliminations from silanes, halodisilanes and germanes in the gas, r²SCAN+rVV10 with zero-point terms was off by 0.18 eV on average (8%), and missed our mark on the changes between like reactions (0.28 eV off, or about 100% of their mean size). On those molecules ωB97M-V (7%) and CCSD(T) (5%) met our marks. The highest step of one atom's removal didn't predict the measured activation energies of eight whole etches of Si and SiO₂, and missed our mark. Three of those, all by halogens or their atoms, had a stage for which no path to a stable product was found, and the other five were off by 0.8 eV on average (about 80%). RPBE has no dispersion term, so can put a state that dispersion binds, as it does a large adsorbed molecule, far too high. The methods' agreement is therefore also counted without it. A value “on a cluster” is a hybrid's on the slab, corrected to the named method on a cluster that is cut from it, and so isn't independent of that hybrid's."}], "members": [{"member": "0, (*Ge)₃GeI, bond to *Ge (a back bond)", "note": "Its path reached no stable product."}, {"member": "1, (*Ge)₂GeI₂, bond to *Ge (a back bond)", "r²SCAN+rVV10": -0.24, "HSE06-D3(BJ)": -0.24, "rev-vdW-DF2": -0.28, "RPBE": 0.07}, {"member": "2, (*Ge)GeI₃, bond to *Ge (a back bond)", "note": "Its own record lists a doubt. Earlier steps left its group in a pit, and the value includes the relief of any strain there.", "r²SCAN+rVV10": -0.55, "HSE06-D3(BJ)": -0.21, "rev-vdW-DF2": -0.33, "RPBE": -1.29, "ωB97M-V on a cluster": -0.37}], "agreement": {"margin": 0.03, "all methods but RPBE and ωB97M-V on a cluster": {"on_each_member's_sign": {"agree": 2, "disagree": 0}, "on_each_pair's_order": {"agree": 0, "disagree": 0, "too_close_to_tell": 1}}, "all methods": {"on_each_member's_sign": {"agree": 1, "disagree": 1}, "on_each_pair's_order": {"agree": 0, "disagree": 0, "too_close_to_tell": 1}}, "HSE06-D3(BJ) against r²SCAN+rVV10": {"on_each_member's_sign": {"agree": 2, "disagree": 0}, "on_each_pair's_order": {"agree": 0, "disagree": 0, "too_close_to_tell": 1}, "mean_difference": 0.17, "mean_absolute_difference_as_percent_of_the_mean_size": 43.0, "mean_absolute_difference_in_changes_between_members_as_percent_of_their_mean_size": 109.7}, "rev-vdW-DF2 against r²SCAN+rVV10": {"on_each_member's_sign": {"agree": 2, "disagree": 0}, "on_each_pair's_order": {"agree": 1, "disagree": 0}, "mean_difference": 0.09, "mean_absolute_difference_as_percent_of_the_mean_size": 32.9, "mean_absolute_difference_in_changes_between_members_as_percent_of_their_mean_size": 83.9}, "RPBE against r²SCAN+rVV10": {"on_each_member's_sign": {"agree": 1, "disagree": 1}, "on_each_pair's_order": {"agree": 1, "disagree": 0}, "mean_difference": -0.215, "mean_absolute_difference_as_percent_of_the_mean_size": 132.9, "mean_absolute_difference_in_changes_between_members_as_percent_of_their_mean_size": 338.7}}}]}